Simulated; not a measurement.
{"formula": "CaZnIrO5", "space_group": "C2/c", "property": "Bader charges", "method": {"name": "r²SCAN, with Bader's analysis of the density", "program": "our DFT code", "known_error": "In our tests on over 100 crystals, our DFT code's and VASP's mean charges of an element differed by 0.01 e in the median, and by about 0.3 e at most, in perchlorates, where our DFT code's match a calculation with all the electrons."}, "notes": ["Sites are numbered by element in the order of the structure's list, and are given only where an element's atoms differ by 0.05 e or more.", "A Bader charge is not an oxidation state: in a salt it's usually smaller, and in an alloy it also counts how the atoms share the space.", "Our own script averages the atoms' charges, and gives any maximum of the density on a bond between two like atoms of a non-metal or metalloid to those atoms.", "The values leave out spin–orbit coupling.", "The remaining notes are on the crystal's structure and ground state.", "The ground state's band edges weren't searched for again with spin–orbit coupling, so its gap with that may be too wide. The ground state's two gaps alone don't show whether spin–orbit coupling has inverted the bands.", "With spin–orbit coupling a gap in r²SCAN is usually too narrow, unless the bands are inverted, so it needn't be nearer the real one than the gap without.", "The magnetic orders were compared without spin–orbit coupling, which is strong on Ir, and can change which is lowest.", "r²SCAN can choose the wrong magnetic order, or give one to a crystal that really has none."], "caution": "The crystal's structure or ground state is in some doubt; see the notes after the results.", "structure": {"cell": {"a": 6.428, "b": 9.24, "c": 7.143, "beta": 111.55}, "sites": [["Ca", "4e", 0, 0.3434, 0.25], ["Zn", "4e", 0, 0.6863, 0.25], ["Ir", "4a", 0, 0, 0], ["O", "4e", 0, 0.0808, 0.25], ["O", "8f", 0.1131, 0.1871, 0.6022], ["O", "8f", 0.1946, 0.4453, 0.9433]], "relaxed_in": "r²SCAN", "starting_structure": "a calculated one from the Alexandria database"}, "values": {"mean_charges_e": {"Ca": 1.65, "Zn": 1.36, "Ir": 2.31, "O": -1.06}, "charges_of_unlike_sites_e": {"O1": -0.97, "O2": -1.08, "O3": -1.09}, "mean_basin_volumes_Å3": {"Ca": 12.3, "Zn": 10.3, "Ir": 10.6, "O": 13.1}}, "ground_state": {"method": "r²SCAN", "program": "our DFT code", "energy_above_hull_meV_per_atom": 42, "magnetic_order": "antiferromagnetic"}, "notes_on_the_results": {"notes": ["The remaining notes are on the crystal's structure and ground state.", "Without a U, the gap in r²SCAN of a compound with moments on an open d shell can be several times too narrow."]}, "run_times": {"this_property": ["Our DFT code, r²SCAN single point with Bader charges (32 atoms, 96 k-points, spin-polarised): 34 s on 16 vCPUs (AMD EPYC)."]}}